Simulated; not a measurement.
{"formula": "CuInS2", "space_group": "I-42d", "property": "self-trapping of a carrier as a small polaron", "of": {"carrier": "hole"}, "method": {"name": "r²SCAN supercell at one k-point, searched from several distortions in PBEsol, with the carrier's self-interaction avoided by taking its energy from an orbital of the distorted, neutral cell and its forces from a run with a twentieth of it", "program": "VASP 6.6.1, with our DFT code for the permittivities", "known_error": "In 34 cases in oxides and halides, of which only three were free holes, it agreed with measurement on whether a carrier traps itself."}, "notes": ["A starting distortion around a single atom was calculated for Cu and S, and for no other element.", "The remaining notes are on the crystal's structure and ground state.", "r²SCAN puts Cu's and Ag's filled d levels too high, so such a compound's gap is typically 0.6 to 1.1 eV too narrow, and can close."], "structure": {"cell": {"a": 5.522, "c": 11.131}, "sites": [["Cu", "4a", 0, 0, 0], ["In", "4b", 0, 0, 0.5], ["S", "8d", 0.2217, 0.25, 0.125]], "relaxed_in": "r²SCAN", "starting_structure": "a measured one from the Crystallography Open Database"}, "values": {"trapping_energy_eV": 0.0}, "ground_state": {"method": "r²SCAN", "program": "our DFT code", "energy_above_hull_meV_per_atom": 0, "magnetic_order": "none"}, "notes_on_the_results": {"notes": ["The supercell has 48 atoms, and its images lie 10.4 Å apart. In that cell, at one mean-value k-point, away from Γ, VASP relaxed five starting distortions with PBEsol, in which none bound the hole, and then the likeliest of them with r²SCAN. In r²SCAN, at that k-point, the undistorted cell's highest filled orbital is 70% on Cu and 28% on S, counting only what lies within spheres about the atoms.", "No self-trapped hole was found. From the likeliest starting structure it spread too far to count as localised in both functionals, even when the forces that it exerts on the atoms were artificially increased. So the trapping energy is given as 0. A large polaron, wider than the cell, isn't ruled out."]}, "run_times": {"this_property": ["Our DFT code, r²SCAN single point (8 atoms, 75 k-points): 6 s on 4 vCPUs (AMD EPYC).", "Our DFT code, r²SCAN DFPT permittivity and Born charges with their ground state (8 atoms, 75 k-points): 8.7 min on 4 vCPUs (AMD EPYC).", "Our DFT code, r²SCAN DFPT Γ-point phonons with their ground state (8 atoms, 75 k-points): 4.8 min on 16 vCPUs (AMD EPYC)."]}}